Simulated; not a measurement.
{"material": "amorphous Al₇₄Zr₂₆ oxynitride with 41% N", "family": "amorphous high-κ oxides", "design": {"base": "Al", "second": "Zr", "second_percent": 26, "third": null, "third_percent": 0, "fourth": null, "fourth_percent": 0, "nitrogen": 41}, "nominal_atomic_percent": {"Al": 31.45, "N": 23.57, "O": 33.92, "Zr": 11.05}, "method": "The learned potential PET-MAD-S 1.6 cooled 6 melts of about 100 atoms (starting temperature 3600 to 4200 K) at 79 to 92 K/ps, with its pressure corrected to DFT's, to 45% of their starting temperature, and then to 300 K in a few ps. r²SCAN+rVV10 then relaxed each glass's atoms and volume at 0 K. Springs kept the hot anions from pairing. So fast a quench leaves more disorder than a real glass has, and the composition may really crystallise or unmix. VASP then calculated the cells in r²SCAN+rVV10 at one k-point, without spin. A cell counts as relaxed if no force is over 0.15 eV/Å. A learned potential proposes how the ions follow a strain or a field, and directions in which it slides are pinned. That can leave one cell's modulus a fifth too high. The moduli are Voigt's averages, an upper bound. Neighbours are counted within 1.32 times the cation's usual distance to its three nearest anions, and their means are over the cations. The mean bond length averages each kind of bond's median. The formation energy is from the elements' crystals and molecules, whose runs had their own cutoff and k-meshes, with no correction. The electrons' responses are plain r²SCAN's. The spectrum is of independent electrons on a finer mesh, with the empty bands raised by HSE06's shift. Tauc's line is fitted where α is 30,000 to 200,000 per cm, and no gap is given where it ends well below the cells' lowest transitions. The index is at 633 nm, from ε∞ in a finite field, with that spectrum's dispersion.", "check_against_measurements": {"summary": "Against measurements on dense films and bulk glasses of oxides and oxynitrides, this method's mean error, and its root-mean-square error in a change, were: density 1% low and 5% (45 cases); Young's modulus 18% low and 21% (29 cases); index 1% high and 3% (34 cases); dielectric constant κ 3% low and 37% (76 cases); Tauc gap 13% low and 23% (31 cases, and 1 with no value). Over amorphous materials of all sorts, they were 1% high and 2% for 50 bond lengths, and 1% high and 13% for 53 coordination numbers. No formation energy or thermal conductivity was compared.", "properties": {"density": {"bar": "met", "least_change_taken_as_resolved": "12%"}, "Young's modulus": {"bar": "missed, with an error in a change of 21% (23% among films), against a bar of 11% and 64% for predicting no change", "least_change_taken_as_resolved": "26%"}, "refractive index": {"bar": "missed, with an error in a change of 4.1% among films, against a bar of 3.5% and 19% for predicting no change", "least_change_taken_as_resolved": "7%"}, "dielectric constant κ": {"bar": "missed, with an error in a change of 37% (45% among films), against a bar of 15% and 90% for predicting no change", "least_change_taken_as_resolved": "57%"}, "Tauc gap": {"bar": "missed, with an error in a change of 23%, against a bar of 9% and 39% for predicting no change", "least_change_taken_as_resolved": "26%"}, "mean bond length": {"bar": "missed, with an error in a change of 2.7% among films, against a bar of 2% and 22% for predicting no change", "least_change_taken_as_resolved": "4%"}, "mean coordination number": {"bar": "missed, with an error in a change of 13% (15% among films), against a bar of 10% and 69% for predicting no change", "least_change_taken_as_resolved": "17%"}}}, "density_g_per_cm3": {"mean": 3.898, "standard_error": 0.032, "cells": 6}, "youngs_modulus_gpa": {"mean": 170.18, "standard_error": 6.592, "cells": 6}, "refractive_index": {"mean": 2.064, "standard_error": 0.008, "cells": 4}, "static_dielectric_constant": {"mean": 13.715, "standard_error": 0.348, "cells": 4}, "tauc_gap_ev": {"mean": 3.889, "standard_error": 0.106, "cells": 4}, "mean_coordination": {"mean": 4.71, "standard_error": 0.057, "cells": 6}, "mean_bond_length_angstrom": {"mean": 1.942, "standard_error": 0.003, "cells": 6}, "formation_energy_ev_per_atom": {"mean": -2.483, "standard_error": 0.012, "cells": 6}, "reuss_lower_bound_on_youngs_modulus_gpa": 159.473, "neighbours": {"Al": {"N": {"number": 1.947, "median_distance_angstrom": 1.873}, "O": {"number": 2.36, "median_distance_angstrom": 1.816}}, "N": {"Al": {"number": 2.61, "median_distance_angstrom": 1.873}, "Zr": {"number": 1.277, "median_distance_angstrom": 2.176}}, "O": {"Al": {"number": 2.186, "median_distance_angstrom": 1.816}, "Zr": {"number": 1.015, "median_distance_angstrom": 2.135}}, "Zr": {"N": {"number": 2.727, "median_distance_angstrom": 2.176}, "O": {"number": 3.136, "median_distance_angstrom": 2.135}}}, "spectrum": {"note": "Near and below the gap it includes the defect states that so fast a quench leaves.", "photon_energy_ev": [2.9, 3.4, 3.9, 4.4, 4.9, 5.4, 5.9, 6.4, 6.9], "epsilon_2": [0.0, 0.0, 0.04, 0.234, 0.963, 1.662, 2.584, 3.181, 3.554]}, "notes_on_the_results": {"remarks": ["HSE06's highest filled and lowest empty levels at Γ, which may be a defect's, lie 3.97, 3.71, 3.67, 4.44 eV apart in the cells. It puts the six levels on each side of the gap 0.94 eV further apart, on average, than r²SCAN does.", "Tauc's line is fitted to the cells' mean r²SCAN spectrum of independent electrons, raised by that much, where α is 30,000 to 200,000 cm⁻¹. α first reaches 10,000 cm⁻¹ at 4.15 eV and 100,000 cm⁻¹ at 4.95 eV.", "The cells' own indices are 2.085, 2.068, 2.053, 2.050, and those cells' mean density is 3.872 g/cm³."]}, "run_times": ["melt and quench on the learned potential PET-MAD-S 1.6 (with VASP's single points, to correct its pressure), 6 runs (99 to 101 atoms): 7,400 to 7,930 s each on 4 vCPUs (AMD EPYC).", "r²SCAN+rVV10 relaxation in VASP, 6 runs (99 to 101 atoms): 321 to 449 s each on 16 vCPUs (AMD EPYC).", "r²SCAN response to a field in VASP, 4 runs (99 to 101 atoms): 781 to 2,261 s each on 16 vCPUs (AMD EPYC, Intel Xeon).", "r²SCAN+rVV10 force constants in VASP, 4 runs (99 to 101 atoms): 498 to 1,844 s each on 16 vCPUs (AMD EPYC).", "r²SCAN+rVV10 elastic constants in VASP, 6 runs (99 to 101 atoms): 579 to 1,043 s each on 16 vCPUs (AMD EPYC, Intel Xeon).", "HSE06 levels in VASP, 4 runs (99 to 101 atoms): 144 to 216 s each on 16 vCPUs (AMD EPYC, Intel Xeon).", "r²SCAN optical spectrum in VASP, 4 runs (99 to 101 atoms): 407 to 771 s each on 16 vCPUs (AMD EPYC)."]}